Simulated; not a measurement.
{"formula": "CsAuI3", "space_group": "I4/mmm", "property": "the paramagnet's gap, local moments and mass enhancement, from its d electrons' repulsion", "method": {"name": "DFT+DMFT, starting from the crystal as relaxed in r²SCAN+rVV10", "program": "w2dynamics 1.1.5; Quantum ESPRESSO 7.5; TRIQS 4.0.2", "settings": {"double_counting": "following", "bands": "pbesol", "kelvin": 600, "anion_u": true}, "run_in": "PBEsol+DMFT at 600 K", "by_quantity": ["band gap: PBEsol+DMFT at 600 K, paramagnetic"], "in_general": "Dynamical mean-field theory solves open d shells' density–density repulsion by quantum Monte Carlo, without magnetic order, spin–orbit coupling or correlations between atoms. It starts from DFT, with a fixed U lowering anions' p levels. U is from linear response (±0.5 eV), and J 70% of the atom's. Gaps are mostly within 1 eV of measurement (Fe₂O₃'s is nearly doubled), γ within about threefold. Some Mott insulators stay metallic. This calculation starts from PBEsol's bands. In our tests, whose pseudopotentials kept their model core charges, its gaps on r²SCAN's and PBEsol's bands differed by up to about 0.8 eV, either way. On r²SCAN's bands with those pseudopotentials, over a third of the high-spin oxides of Mn, Fe and Co didn't settle, and so got no values. On PBEsol's, the fluoride MnF₂'s gap is 2 to 4 eV too narrow. Quantum ESPRESSO gives the bands and U. TRIQS gives the orbitals and lattice sums, and w2dynamics the Monte Carlo, which TRIQS repeats. Our own scripts run the loop, fit the self-energy, and derive gaps, masses and γ.", "caveats": ["A broad band may give none, though it holds many states. The gap is found from a self-energy that is continued from imaginary frequencies, so gaps that differ by under about 0.4 eV may differ only by noise.", "Hund's coupling, the double counting and the use of a U on anions were chosen here to suit measured gaps, masses and heat capacities, perhaps including this crystal's."]}, "values": {"paramagnet's_state_by_DMFT_(insulator_semimetal_bad_metal_damped_metal_or_Fermi_liquid)": "insulator", "paramagnet's_gap_by_DMFT_in_eV": 0.5, "magnetic_ions'_share_of_the_states_at_the_poorer_edge_of_the_gap_by_DMFT_taken_as_0_if_there_is_no_gap_or_a_wide_band_sets_it_in_%": 0, "mass_enhancement_by_DMFT": null, "electronic_heat_capacity_coefficient_γ_by_DMFT_per_formula_unit_in_mJ/(mol_K²)": null, "paramagnet's_largest_lasting_local_moment_along_one_axis_by_DMFT_in_μB": 0.0, "largest_instantaneous_local_moment_along_one_axis_by_DMFT_in_μB": 0.53}, "structure": {"cell": {"a": 8.216, "c": 11.992}, "sites": [["Cs", "4d", 0, 0.5, 0.25], ["Au", "2a", 0, 0, 0], ["Au", "2b", 0, 0, 0.5], ["I", "4e", 0, 0, 0.2183], ["I", "8h", 0.2689, 0.2689, 0]], "relaxed_in": "r²SCAN+rVV10", "starting_structure": "a measured one from the Crystallography Open Database"}, "notes_on_the_results": {"notes": ["DFT+DMFT of the paramagnet at 600 K, by w2dynamics and TRIQS on Quantum ESPRESSO's PBEsol bands without spin. The p levels are lowered by a fixed U, from linear response in other compounds: 3 eV on I. The d shells have U from linear response and J at 70% of the free atom's: 5.9 and 0.66 eV for Au1; 5.2 and 0.66 eV for Au2. Spin–orbit coupling is left out, though in Au it can decide the state.", "The paramagnet is an insulator, with a gap of 0.5 eV, where the bands have a gap of 0.4 eV. In their nearest 0.5 eV, the main bodies of states are 10% Au1 d and 2% Au2 d on the filled side and 4% Au1 d and 13% Au2 d on the empty one.", "Au1's d shell holds 9.83 electrons with its share of the bonds (9.69 in the bands), and that number fluctuates by ±0.39. Electrons in each orbital (z lies about along the site's two shortest bonds, and x across those, towards a neighbouring I): t₂g (dxz and dyz) 2.00 × 2; t₂g (dxy) 2.00; eg (dz²) 1.88; eg (dx²−y²) 1.96.", "Au1's moment is 0.41 μB at any instant, as a root mean square along one axis, and 0.01 μB of that lasts rather than being screened. Its d states peak at about −5.1 eV from the middle of the gap.", "Au2's d shell holds 9.69 electrons with its share of the bonds (9.58 in the bands), and that number fluctuates by ±0.50. Electrons in each orbital, lowest level first (x and y lie about along the site's four shortest bonds): dxy 2.00; dxz and dyz 2.00 × 2; dz² 1.97; dx²−y² 1.73.", "Au2's moment is 0.53 μB at any instant, as a root mean square along one axis, and 0.01 μB of that lasts rather than being screened. Its d states peak at about −5.5 and −4.9 eV from the middle of the gap. Peaks that lie over 1 eV away are rough, and may merge. A broad band may give none, though it holds many states. The gap is found from a self-energy that is continued from imaginary frequencies, so gaps that differ by under about 0.4 eV may differ only by noise."]}, "run_times": {"this_calculation": ["Quantum ESPRESSO, DFPT@PBEsol linear-response Hubbard U with its ground state, 2 runs (10 atoms): 51 s (1 perturbed atom, coarse k- and q-meshes) and 10 min (2 perturbed atoms, coarse k-mesh, q-mesh spanning at least 12 Å) on 16 vCPUs (Intel Xeon)."]}}